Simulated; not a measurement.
{"formula": "MnNbSe4", "space_group": "C2/m", "property": "band gap", "method": {"name": "HSE06, without phonons or spin–orbit coupling", "program": "dft", "known_error": "In our tests HSE06 left no gap in two magnets that are measured to have one of about 1 eV or more."}, "notes": ["The calculation keeps the crystal's symmetry, so it could miss a gap that needs orbitals or charges to order, or atoms to pair.", "Spin–orbit coupling, which is left out, can open a gap in a partly filled 4d or 5d shell.", "The remaining notes are on the crystal's structure and ground state.", "Without a U, r²SCAN+rVV10 can turn an insulating sulfide or selenide with moments into a metal, as r²SCAN did GaV₄S₈ in our tests, though most such metals had no gap in HSE06 either.", "r²SCAN+rVV10 can give a metal moments that are too large, or that the real one lacks, and can choose the wrong order."], "values": {"band_gap_eV": 0.0}, "structure": {"cell": {"a": 13.557, "b": 3.571, "c": 6.223, "beta": 117.63}, "sites": [["Mn", "2a", 0, 0, 0], ["Nb", "2d", 0, 0.5, 0.5], ["Se", "4i", 0.1276, 0, 0.4528], ["Se", "4i", 0.3751, 0, 0.0389]], "relaxed_in": "r²SCAN+rVV10", "starting_structure": "a calculated one from the Alexandria database"}, "ground_state": {"method": "r²SCAN+rVV10", "program": "dft", "energy_above_hull_meV_per_atom": 56, "band_gap_eV": 0.0, "magnetic_order": "ferromagnetic"}, "notes_on_the_results": {"notes": ["It isn't counted as a half-metal in HSE06: the minority spin has a gap of 0.11 eV, but the Fermi level lies at or beyond its upper edge."]}, "run_times": {"this_property": ["HSE06 single point with band energies, 2 runs (6 atoms, 135 k-points, bands at 13 k-points, spin-polarised): 46 to 71 s each on 16 vCPUs (AMD EPYC).", "PBEsol+U single point, 6 runs (6 atoms, 30 k-points, spin-polarised): 7 to 9 s each on 4 vCPUs (AMD EPYC), summing to 50 s.", "PBEsol+U search for the lowest filling of the orbitals (6 atoms, 30 k-points, spin-polarised, light settings): 55 s on 4 vCPUs (AMD EPYC).", "Together these used 38 vCPU-minutes."]}}